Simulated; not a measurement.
{"formula": "V4CoAuC2", "space_group": "P-6m2", "property": "magnetic ground state among collinear orders", "method": {"name": "r²SCAN", "program": "dft", "known_error": "On metals of V to Ni other than oxides and halides in our tests, it told rightly whether a magnet has a net moment or is an antiferromagnet in 82 of 96, made strong magnets' net moments 14% too large on average, and gave moments to 13 of 22 that have no magnetic order. Its competing phases and elements may have used any of our builds. Put on one zero, their energies agreed within 0.13 meV per atom in nine of ten, but about one magnetic run in fifty ended in another state."}, "notes": ["The moments are spins alone, and a site's is that within a sphere whose radius is about 0.4 of its atom's shortest bond.", "A label such as V1 counts that element's sites, in the structure's order.", "The values with spin–orbit coupling rest on a further run, with no atom moved and the spins started along c. All the others leave it out.", "r²SCAN puts the magnetic metals Cr, Fe and Co too low in energy beside many of their compounds, so one that has been made can seem unstable, most of all where that element is among its competing phases.", "Plain r²SCAN's moments in the antiferromagnetic metals that we tested were about right where the measured ones are large, but 1 to 2 μB too high where those are about 2 μB or less. Plain r²SCAN also gives moments, small or large, to many metals that have no magnetic order."], "caution": "Some of these results are doubtful; see the notes after them.", "structure": {"cell": {"a": 2.887, "c": 12.934}, "sites": [["V", "2g", 0, 0, 0.325], ["V", "2h", "1/3", "2/3", 0.1533], ["Co", "1a", 0, 0, 0], ["Au", "1d", "1/3", "2/3", 0.5], ["C", "2i", "2/3", "1/3", 0.2402]], "relaxed_in": "r²SCAN", "starting_structure": "a calculated one from the Open Quantum Materials Database"}, "values": {"magnetic_order": "antiferromagnetic", "kind_of_order_is_decided_in_this_method": true, "net_moment_μB_per_formula_unit": 0.0, "site_moments_μB": {"V1": [0.03, -0.03], "V2": [0.1, -0.1], "Co": [1.74, -1.74]}, "with_spin_orbit": {"sizes_of_spin_moments_μB": {"Co": 1.74}}, "without_it_on_the_same_k_points": {"sizes_of_spin_moments_μB": {"Co": 1.75}}, "list_of_orders": [{"order": "spins opposed in 2/3 of the Co–Co pairs at 2.88 Å, 2/3 at 4.99 Å and all at 12.93 Å", "energy_meV_per_magnetic_atom": -41}, {"order": "the ground state's order (spins opposed in 2/3 of the Co–Co pairs at 2.88 Å, 2/3 at 4.99 Å and none at 12.93 Å)", "energy_meV_per_magnetic_atom": -41}, {"order": "spins opposed in 2/3 of the Co–Co pairs at 2.88 Å, 1/3 at 4.99 Å and none at 12.93 Å", "energy_meV_per_magnetic_atom": -30}, {"order": "spins opposed in 1/3 of the Co–Co pairs at 2.88 Å, 2/3 at 4.99 Å and none at 12.93 Å", "energy_meV_per_magnetic_atom": -24}, {"order": "parallel spins", "energy_meV_per_magnetic_atom": 0}]}, "ground_state": {"method": "r²SCAN", "program": "dft", "energy_above_hull_meV_per_atom": 90}, "notes_on_the_results": {"notes": ["By their coarse meshes of k-points, the list's energies can be several meV off.", "Spins are opposed in 2/3 of the Co–Co pairs at 2.89 Å. The spins form alternating (100) layers, 2.5 Å apart.", "This is the lowest state found from 12 collinear starts. The list's distances and energies, per Co, are from rougher runs with fewer k-points, on the structure relaxed from parallel spins. With the two compared states relaxed and with the full k-points, this state lies 45 meV per Co below parallel spins. The order that is lowest in the list has no final run to set against this one, so the pattern of the opposed spins is in doubt. The list leaves out further states, from −2.3 up."]}}